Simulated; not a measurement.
{"formula": "Ti6NiP2", "space_group": "P-62m", "property": "optical response and colour of a metal", "method": {"name": "r²SCAN", "program": "dft", "known_error": "In our tests on 21 metals, its reflectance near 633 nm missed the measured one by 4 percentage points in the median, but by 19 to 28 in copper, TiN and AuAl₂, and in an earlier test by 38 in VN."}, "notes": ["The spectrum is that of independent particles, without local fields or spin–orbit coupling. The free electrons' damping isn't calculated, but taken as 0.1 eV. The transitions between bands are smeared by 0.1 eV, and their lifetimes, which would smooth peaks and dips, are left out.", "A reflectance is a flat surface's at normal incidence, and the colour is that of its mirror reflection in daylight. They and ε are means over polarisations. The film is free-standing and has that mean ε, and the sunlight is AM1.5G. The sphere is far smaller than the wavelength, and a value for a range is a mean over photon energy. The dip is the lowest clear local minimum from 390 to 750 nm, and its place is only rough.", "The lowest plasmon is taken as the first energy at which ε₁ rises through zero with an ε₂ under 2, or under 5 if that zero is sharp. The strongest peak of energy loss can lie far higher. Over 8 eV ε₁ often grazes zero, so the plasmon can be many eV wide, and another zero could have counted. Its energy hasn't been tested against measurement."], "values": {"unscreened_plasma_energy_of_free_electrons_eV": 3.08, "least_unscreened_plasma_energy_over_polarisations_eV": 1.95, "polarisation_of_plasmon_and_onset": "along c", "lowest_plasmon_eV": 18.69, "interband_onset_eV": null, "reflectance_percent": {"450 nm": 49, "550 nm": 53, "633 nm": 58, "650 nm": 58}, "permittivity_at_633_nm": {"ε1": -0.4, "ε2": 24}, "dip_in_reflectance": {"wavelength_nm": 420, "reflectance_percent": 47}, "interband_ε2": {"0.5 eV": 57, "0.75 eV": 35, "1 eV": 36, "1.25 eV": 38, "1.5 eV": 33, "2 eV": 23, "3 eV": 15, "5 eV": 7.3}, "plasmonic_quality_−ε1/ε2_at_633_nm": 0.02, "colour_CIELAB": {"L*": 78, "a*": 2, "b*": 5, "C*": 5}, "sunlight_absorbed_by_an_opaque_piece_percent": 43, "daylight_through_a_10_nm_film_percent": 22, "width_of_hyperbolic_range_eV": 0.0, "absorption_of_a_small_sphere_in_water_um2_per_um3": {"400 to 700 nm": 14, "700 to 1350 nm": 4.1}, "mean_interband_ε2_from_800_to_2500_nm": 38}, "structure": {"cell": {"a": 6.788, "c": 3.322}, "sites": [["Ti", "3f", 0.4145, 0, 0], ["Ti", "3g", 0.7451, 0, 0.5], ["Ni", "1a", 0, 0, 0], ["P", "2d", "1/3", "2/3", 0.5]], "relaxed_in": "r²SCAN", "starting_structure": "a calculated one from the Open Quantum Materials Database"}, "ground_state": {"method": "r²SCAN", "program": "dft", "energy_above_hull_meV_per_atom": 24, "magnetic_order": "none"}, "notes_on_the_results": {"notes": ["The free electrons' plasma energy is 3.08 eV (2.0 across c and 4.6 along c). The plasmon is given for light polarised along c, where the crystal conducts best. That polarisation's ε₁ first rises through zero at 1.06 eV, but with an ε₂ of 30 that is too damped to count as a plasmon. The lowest zero that is sharp, or has little loss, is the plasmon at 18.69 eV.", "For light polarised along c, the ε₂ of the transitions between bands is already over 1 at 0.3 eV, the lowest energy that is looked at, so no onset is given. A clear window, in which it stays under 1 just above the plasmon, is looked for only where the plasmon lies under 5 eV.", "At 633 nm, by axis, ε is 2.9 + 25i across c and −7.0 + 21i along c. Depending on the polarisation, it reflects 56% across c and 61% along c, a contrast of 6 points by the unrounded values.", "The absorption of a small sphere of it in water has no strong, clear peak between 0.5 and 5 eV, but rises to 69 μm² per μm³ by 5 eV. The sphere's plasmon needs ε₁ near −3.5 and a small ε₂.", "From 1.36 eV to 2.27 eV, ε₁ is negative for one polarisation and positive for another, and that is the widest of several such stretches. But to count as hyperbolic it has to be larger in size than ε₂ in both, and no such range is 0.05 eV wide. Within that stretch it comes nearest at 1.75 eV, where ε is 5.8 + 26i across c and −5.0 + 23i along c."]}, "run_times": {"this_property": ["r²SCAN single point with independent-particle optics (9 atoms, 637 k-points, 128 bands, k·p interpolation between the k-points): 86 s on 4 vCPUs (AMD EPYC)."]}}